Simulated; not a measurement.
{"formula": "PbFePuO6", "space_group": "P-31c", "property": "altermagnetism and spin splitting", "method": {"name": "r²SCAN+U (U = 2.5 eV on Fe and 1 eV on Pu)", "program": "dft", "known_error": "Its classing of a given order agreed with a second analysis for all 137 antiferromagnets in our tests, so it is as sure as the calculated order and structure."}, "notes": ["The values leave out spin–orbit coupling.", "The remaining notes are on the crystal's structure and ground state.", "The moments on plutonium are the spins alone, without the orbital moment, which opposes the spin and is usually as large or larger. The real moments on plutonium, and their order, may be quite different, or they may vanish.", "In our tests on oxides, the gap in r²SCAN with a U missed measured ones by 0.5 eV on average, and was about as often too wide as too narrow.", "With spin–orbit coupling a gap in r²SCAN+U is usually too narrow, so it needn't be nearer the real one than the gap without.", "r²SCAN+U can choose the wrong magnetic order, or give one to a crystal that really has none."], "caution": "The crystal's structure or ground state is in some doubt; see the notes after the results.", "values": {"is_altermagnet": false, "largest_spin_moment_within_a_sphere_μB": 3.95}, "structure": {"cell": {"a": 5.35, "c": 10.678}, "sites": [["Pb", "2b", 0, 0, 0], ["Fe", "2c", "1/3", "2/3", 0.25], ["Pu", "2d", "2/3", "1/3", 0.25], ["O", "12i", 0.0038, 0.3706, 0.6476]], "relaxed_in": "r²SCAN+U (U = 2.5 eV on Fe and 1 eV on Pu)", "starting_structure": "a calculated one from the Alexandria database"}, "ground_state": {"method": "r²SCAN+U", "program": "dft", "energy_above_hull_meV_per_atom": 177, "magnetic_order": "antiferromagnetic"}, "notes_on_the_results": {"notes": ["In the calculated order, spins are opposed in 1/3 of the Fe–Pu pairs at 3.09 Å. The real crystal's pattern can be another.", "It isn't an altermagnet, since a translation takes one spin's atoms to the other's, which makes the two spins' bands the same at every k-point. None of the orders that were searched is one.", "The remaining notes are on the crystal's structure and ground state.", "The ground state's band edges weren't searched for again with spin–orbit coupling, so its gap with that may be too wide."]}}